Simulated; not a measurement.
{"formula": "ScRuIn5", "space_group": "P4/mmm", "property": "plasma frequency and Fermi velocity", "method": {"name": "r²SCAN", "program": "The DFT code and BoltzTraP2 26.3.1", "known_error": "In our tests on 28 metals, its plasma frequencies missed the measured ones by 13% in the median and were mostly too high, most of all in the magnets Fe and FeSn, at 1.7 and 2.6 times the measured."}, "notes": ["BoltzTraP2 interpolated the bands from 320 irreducible k-points. The sums over the Fermi surface are at 300 K, without spin–orbit coupling. The plasma frequency is Drude's, unscreened. All electrons are taken to have one mean free path λ, which isn't calculated. Correlations that make electrons heavier are left out."], "values": {"plasma_frequency_eV": 4.25, "rms_fermi_velocity_1e5_m_per_s": 6.05, "resistivity_times_mean_free_path_1e-16_ohm_m2": 17.1, "lowest_plasma_frequency_eV": 3.96, "highest_plasma_frequency_eV": 4.38, "resistivity_times_mean_free_path_along_best_axis_1e-16_ohm_m2": 15.8, "resistivity_times_mean_free_path_along_worst_axis_1e-16_ohm_m2": 20.4}, "structure": {"cell": {"a": 4.563, "c": 7.348}, "sites": [["Sc", "1a", 0, 0, 0], ["Ru", "1b", 0, 0, 0.5], ["In", "1c", 0.5, 0.5, 0], ["In", "4i", 0, 0.5, 0.2969]], "relaxed_in": "r²SCAN", "starting_structure": "a calculated one from the Alexandria database"}, "ground_state": {"method": "r²SCAN", "program": "dft", "energy_above_hull_meV_per_atom": 24, "magnetic_order": "none"}, "notes_on_the_results": {"notes": ["The plasma frequency is 4.38 eV in the ab plane and 3.96 along c, with a root mean square of 4.25. On their own k-mesh, these sums have 0.41 states per eV and atom at the Fermi level.", "The resistivity times λ is 15.8 × 10⁻¹⁶ Ω m² in the ab plane and 20.4 along c, with a harmonic mean of 17.1."]}, "run_times": {"this_property": ["r²SCAN single point with band energies, 2 runs (7 atoms, 294 k-points): 13 s (bands at 60 k-points) and 16 s (bands at 144 k-points) on 4 vCPUs (AMD EPYC).", "r²SCAN single point with band energies, 3 runs (7 atoms, 294 k-points, bands at 320 k-points): 9 to 10 s each on 16 vCPUs (AMD EPYC), summing to 29 s.", "BoltzTraP2, band interpolation and Boltzmann transport, 3 runs (7 atoms, 5 bands): from 5 s (60 irreducible k-points) to 7 s (144 irreducible k-points) on 4 vCPUs (AMD EPYC), summing to 18 s.", "Together these used 11 vCPU-minutes."]}}